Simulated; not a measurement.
{"formula": "ZnAlSn2As4", "space_group": "I-42m", "property": "optical response and colour of a metal", "method": {"name": "r²SCAN+rVV10", "program": "dft", "known_error": "In our tests on 21 metals, its reflectance near 633 nm missed the measured one by 4 percentage points in the median, but by 19 to 28 in copper, TiN and AuAl₂, and in an earlier test by 38 in VN."}, "notes": ["The spectrum is that of independent particles, without local fields or spin–orbit coupling. The free electrons' damping isn't calculated, but taken as 0.1 eV. The transitions between bands are smeared by 0.1 eV, and their lifetimes, which would smooth peaks and dips, are left out.", "A reflectance is a flat surface's at normal incidence, and the colour is that of its mirror reflection in daylight. They and ε are means over polarisations. The film is free-standing and has that mean ε, and the sunlight is AM1.5G. The sphere is far smaller than the wavelength, and a value for a range is a mean over photon energy. The dip is the lowest clear local minimum from 390 to 750 nm, and its place is only rough.", "The lowest plasmon is taken as the first energy at which ε₁ rises through zero with an ε₂ under 2, or under 5 if that zero is sharp. The strongest peak of energy loss can lie far higher."], "structure": {"cell": {"a": 5.948, "c": 11.697}, "sites": [["Zn", "2a", 0, 0, 0], ["Al", "2b", 0, 0, 0.5], ["Sn", "4d", 0, 0.5, 0.25], ["As", "8i", 0.2496, 0.2496, 0.3893]], "relaxed_in": "r²SCAN+rVV10", "starting_structure": "a calculated one from the Alexandria database"}, "values": {"unscreened_plasma_energy_of_free_electrons_eV": 3.52, "least_unscreened_plasma_energy_over_polarisations_eV": 3.21, "polarisation_of_plasmon_and_onset": "across c", "lowest_plasmon_eV": 1.22, "interband_onset_eV": null, "width_of_clear_window_above_plasmon_eV": 0.0, "reflectance_percent": {"450 nm": 37, "550 nm": 34, "633 nm": 27, "650 nm": 25}, "permittivity_at_633_nm": {"ε1": 9.8, "ε2": 1.8}, "dip_in_reflectance": {"wavelength_nm": 740, "reflectance_percent": 16}, "interband_ε2": {"0.5 eV": 5.3, "0.75 eV": 7.4, "1 eV": 6.0, "1.25 eV": 2.9, "1.5 eV": 4.6, "2 eV": 1.9, "3 eV": 10, "5 eV": 12}, "colour_CIELAB": {"L*": 64, "a*": -5, "b*": -5, "C*": 7}, "sunlight_absorbed_by_an_opaque_piece_percent": 65, "daylight_through_a_10_nm_film_percent": 52, "width_of_hyperbolic_range_eV": 0.0, "absorption_of_a_small_sphere_in_water_um2_per_um3": {"400 to 700 nm": 6.0, "700 to 1350 nm": 11}, "mean_interband_ε2_from_800_to_2500_nm": 5.7}, "ground_state": {"method": "r²SCAN+rVV10", "program": "dft", "energy_above_hull_meV_per_atom": 90, "magnetic_order": "none"}, "notes_on_the_results": {"notes": ["The free electrons' plasma energy is 3.52 eV (3.7 across c and 3.2 along c). The plasmon is given for light polarised across c, where the crystal conducts best. With the transitions between bands, the lowest plasmon lies at 1.22 eV, where that polarisation's ε₁ rises through zero and ε₂, with the free electrons' part, is 2.7. With such a loss a zero counts only if its width is under a fifth of its energy, and this one's width is 0.17 eV, which depends on the assumed damping. By axis, the lowest plasmons are: 1.22 eV across c and none under 8 eV (a zero at 1.04 eV is too damped) along c.", "Up to 8 eV, the mean ε₂ of the transitions between bands has local peaks of 9.9 at 0.6 eV and 19 at 3.8 eV. For light polarised across c, the ε₂ of the transitions between bands is already over 1 at 0.3 eV, the lowest energy that is looked at, so no onset is given. It is over 1 at the plasmon, so no clear window, in which it would stay under 1, opens there.", "Between 0.5 and 5 eV, a small sphere of it in water absorbs with its most prominent peak at 1.16 eV, where its cross-section for each volume is 23 μm² per μm³ and ε is −2.1 + 3.7i for the polarisation that absorbs most. By 5 eV that cross-section has risen further, to 45. The sphere's plasmon needs ε₁ near −3.5 and a small ε₂.", "From 4.37 eV to 4.63 eV, ε₁ is negative for one polarisation and positive for another, and that is the widest of several such stretches. But to count as hyperbolic it has to be larger in size than ε₂ in both, and no such range is 0.05 eV wide. Within that stretch it comes nearest at 4.49 eV, where ε is 1.6 + 15i across c and −1.9 + 17i along c.", "The remaining notes are on the crystal's structure and ground state.", "The crystal's relaxation began in space group Fmm2 with 8 atoms in the primitive cell, and ended within 0.03 Å of the higher symmetry of space group I-42m."]}, "run_times": {"this_property": ["r²SCAN+rVV10 single point with independent-particle optics (8 atoms, 288 k-points, 144-point k-mesh for the optics, 112 bands, k·p interpolation between the k-points): 87 s on 4 vCPUs (AMD EPYC)."]}}